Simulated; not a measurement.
{"formula": "Ca3PdAu8", "space_group": "R3m", "property": "orbital make-up of the electronic states", "method": {"name": "r²SCAN, with Löwdin's projections of the states", "program": "our DFT code", "known_error": "In our tests on 61 crystals, our DFT code and VASP agreed within 0.05 eV on a centre and 1 point on a share nine times in ten, but another choice of orbitals often changes a share by 10 to 60% of itself, and typically moves a centre by 0.1 eV, or by 0.3 for an early metal's d and 0.7 for a metal's p."}, "notes": ["Our DFT code projects the states on free atoms' orbitals, made orthogonal by Löwdin's method, and our own script averages over energy, so counts and shares are approximate.", "A shell's centre is the mean energy of the middle 80% of its filled states, over all its element's atoms, and its marks are the means around their 10% and 90% points. Its count includes its share of the bonds, so a formally empty shell has one too.", "Energies are from the Fermi level, and states are counted down to −12 eV. A shell may have gaps between its marks, so its centre is a mean and needn't be a level. Weight in a distant band can pull a mark far out, and the centre too.", "Densities of states are of both spins, and are converged to about 5%, except beside narrow peaks and in dips. Those at the Fermi level are averaged over about 0.1 eV, so beside a steep edge they take in its tail.", "The empty d shell of Ca is projected on for the shares, and not for the counts.", "The d shell of Ca is wide enough to take in part of the neighbours' states, so its weight at the Fermi level can be too high.", "These states are calculated without spin–orbit coupling, which would split Au 5d."], "caution": "Some of these results are doubtful; see the notes after them.", "values": {"filled_shells": {"Pd 4d": {"electrons_per_atom": 9.7, "centre_eV": -1.81, "lower_mark_eV": -3.3, "upper_mark_eV": -1.4}, "Au 5d": {"electrons_per_atom": 9.8, "centre_eV": -4.88, "lower_mark_eV": -6.5, "upper_mark_eV": -3.1}}, "states_at_the_fermi_level_per_eV_per_atom": 0.36, "mean_states_per_eV_per_atom_in_ranges_from_the_fermi_level": {"−1.5 to 0 eV": 0.32, "−0.3 to 0 eV": 0.3, "0 to 0.3 eV": 0.43, "0 to 1.5 eV": 0.44}, "shares_at_the_fermi_level_percent": {"Ca 3d": 21, "Au 5d": 18, "Pd 4d": 3, "the rest": 58}, "states_at_the_fermi_level_per_eV_per_atom_of_its_element": {"Ca 3d": 0.3, "Pd 4d": 0.15, "Au 5d": 0.096}}, "structure": {"cell": {"a": 5.551, "c": 27.39}, "sites": [["Ca", "3a", 0, 0, 0], ["Ca", "3a", 0, 0, 0.1306], ["Ca", "3a", 0, 0, 0.5224], ["Pd", "3a", 0, 0, 0.6412], ["Au", "3a", 0, 0, 0.32], ["Au", "3a", 0, 0, 0.82], ["Au", "9b", 0.1665, 0.8335, 0.4033], ["Au", "9b", 0.1679, 0.8321, 0.9037]], "relaxed_in": "r²SCAN", "starting_structure": "a calculated one from the Alexandria database"}, "ground_state": {"method": "r²SCAN", "program": "our DFT code", "energy_above_hull_meV_per_atom": 68, "magnetic_order": "none"}, "notes_on_the_results": {"notes": ["Within 1.5 eV of the Fermi level the density of states, per eV and atom and averaged over about 0.1 eV, is highest (0.92) at the lower end of that range. Within 1.5 eV of the Fermi level it is lowest (0.27) at −0.60 eV.", "The rest of the states lies in shells that aren't named, such as most elements' outer s, or in no orbital, as between the atoms. At the Fermi level it is so large that the named shells are a poor description. Most metals' empty p shells aren't projected on, so their neighbours' counts and shares take in part of that weight."]}, "run_times": {"this_property": ["Our DFT code, r²SCAN single point with density of states, 2 runs (12 atoms, 8×8×8 k-mesh, 14×14×14 k-mesh for the density of states): 97 s to 2.4 min each on 16 vCPUs (Intel Xeon).", "Of these, the runs added for the analysis of the shells (methods run: r²SCAN) used 26 vCPU-minutes.", "Of these, the runs added for the analysis of the Fermi level (methods run: r²SCAN) used 38 vCPU-minutes.", "A calculation may also rest on runs that weren't added for it."]}}